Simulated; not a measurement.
{"formula": "CuInGa3", "space_group": "P2_1/m", "property": "Bader charges", "method": {"name": "r²SCAN, with Bader's analysis of the density", "program": "our DFT code", "known_error": "In our tests on over 100 crystals, our DFT code's and VASP's mean charges of an element differed by 0.01 e in the median, and by about 0.3 e at most, in perchlorates, where our DFT code's match a calculation with all the electrons."}, "notes": ["Sites are numbered by element in the order of the structure's list, and are given only where an element's atoms differ by 0.05 e or more.", "A Bader charge is not an oxidation state: in a salt it's usually smaller, and in an alloy it also counts how the atoms share the space.", "Our own script averages the atoms' charges, and gives any maximum of the density on a bond between two like atoms of a non-metal or metalloid to those atoms.", "Electrons between the atoms, as in an electride, count as an atom's unless the density has a maximum there."], "structure": {"cell": {"a": 6.348, "b": 3.924, "c": 7.651, "beta": 111.09}, "sites": [["Cu", "2e", 0.0046, 0.25, 0.2497], ["In", "2e", 0.3381, 0.25, 0.8479], ["Ga", "2e", 0.4206, 0.25, 0.3387], ["Ga", "2e", 0.8327, 0.25, 0.8989], ["Ga", "2e", 0.8562, 0.25, 0.5203]], "relaxed_in": "r²SCAN", "starting_structure": "a calculated one from the Alexandria database"}, "values": {"mean_charges_e": {"Cu": -0.4, "In": 0.26, "Ga": 0.05}, "charges_of_unlike_sites_e": {"Ga1": -0.01, "Ga2": 0.05, "Ga3": 0.1}, "mean_basin_volumes_Å3": {"Cu": 14.6, "In": 22.0, "Ga": 17.4}}, "ground_state": {"method": "r²SCAN", "program": "our DFT code", "energy_above_hull_meV_per_atom": 80, "magnetic_order": "none"}, "run_times": {"this_property": ["Our DFT code, r²SCAN single point with Bader charges (10 atoms, 490 k-points): 17 s on 16 vCPUs (AMD EPYC)."]}}